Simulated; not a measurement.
{"formula": "KTiPSe5", "space_group": "C2/m", "property": "Bader charges", "method": {"name": "r²SCAN+rVV10, with Bader's analysis of the density", "program": "our DFT code", "known_error": "In our tests on over 100 crystals, our DFT code's and VASP's mean charges of an element differed by 0.01 e in the median, and by about 0.3 e at most, in perchlorates, where our DFT code's match a calculation with all the electrons."}, "notes": ["Sites are numbered by element in the order of the structure's list, and are given only where an element's atoms differ by 0.05 e or more.", "A Bader charge is not an oxidation state: in a salt it's usually smaller, and in an alloy it also counts how the atoms share the space.", "Our own script averages the atoms' charges, and gives any maximum of the density on a bond between two like atoms of a non-metal or metalloid to those atoms."], "caution": "The crystal's structure or ground state is in some doubt; see the notes after the results.", "values": {"mean_charges_e": {"K": 0.84, "Ti": 1.72, "P": 0.5, "Se": -0.61}, "charges_of_unlike_sites_e": {"Se1": -0.81, "Se2": -0.59, "Se3": -0.61, "Se4": -0.52}, "mean_basin_volumes_Å3": {"K": 22.9, "Ti": 9.8, "P": 15.2, "Se": 34.5}}, "structure": {"cell": {"a": 18.388, "b": 7.361, "c": 6.582, "beta": 98.51}, "sites": [["K", "4i", 0.229, 0, 0.2269], ["Ti", "4g", 0, 0.2243, 0], ["P", "4i", 0.3631, 0, 0.7822], ["Se", "4i", 0.0622, 0, 0.8162], ["Se", "4i", 0.2447, 0, 0.7362], ["Se", "4i", 0.4143, 0, 0.1137], ["Se", "8j", 0.0861, 0.2591, 0.3412]], "relaxed_in": "r²SCAN+rVV10", "starting_structure": "a calculated one from the Materials Project"}, "ground_state": {"method": "r²SCAN+rVV10", "program": "our DFT code", "energy_above_hull_meV_per_atom": 0, "magnetic_order": "none"}, "notes_on_the_results": {"notes": ["The remaining notes are on the crystal's structure and ground state.", "At its size, the gap in r²SCAN+rVV10 is typically 20 to 40% too narrow, by our tests, and can be under half the real one."]}, "run_times": {"this_property": ["Our DFT code, r²SCAN+rVV10 single point with Bader charges (16 atoms, 90 k-points): 24 s on 16 vCPUs (AMD EPYC)."]}}